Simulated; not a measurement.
{"material": "amorphous Si₆₀Mg₄₀ oxynitride with 51% N", "family": "silicate glasses and oxynitrides", "design": {"base": "Si", "second": "Mg", "second_percent": 40, "third": null, "third_percent": 0, "fourth": null, "fourth_percent": 0, "nitrogen": 51}, "nominal_atomic_percent": {"Mg": 17.58, "N": 28.58, "O": 27.46, "Si": 26.37}, "method": "One cell of this glass, which learned potentials quenched from the melt and DFT then relaxed. One cell's values scatter about the glass's. Springs kept the hot anions from pairing. So fast a quench leaves more disorder than a real glass has, and the composition may really crystallise or unmix. VASP then calculated the cells in r²SCAN+rVV10 at one k-point, without spin. A cell counts as relaxed if no force is over 0.15 eV/Å. A learned potential proposes how the ions follow a strain or a field, and directions in which it slides are pinned. That can leave one cell's modulus a fifth too high. The moduli are Voigt's averages, an upper bound. Neighbours are counted within 1.32 times the cation's usual distance to its three nearest anions, and their means are over the cations. The mean bond length averages each kind of bond's median. The formation energy is from the elements' crystals and molecules, whose runs had their own cutoff and k-meshes, with no correction. The electrons' responses are plain r²SCAN's. The spectrum is of independent electrons on a finer mesh, with the empty bands raised by HSE06's shift. Tauc's line is fitted where α is 30,000 to 200,000 per cm, and no gap is given where it ends well below the cells' lowest transitions. The index is at 633 nm, from ε∞ in a finite field, with that spectrum's dispersion.", "check_against_measurements": {"summary": "Against measurements on dense films and bulk glasses of oxides and oxynitrides, this method's mean error, and its root-mean-square error in a change, were: density 1% low and 5% (45 cases); Young's modulus 18% low and 21% (29 cases); index 1% high and 3% (34 cases); dielectric constant κ 3% low and 37% (76 cases); Tauc gap 13% low and 23% (31 cases, and 1 with no value). Over amorphous materials of all sorts, they were 1% high and 2% for 50 bond lengths, and 1% high and 13% for 53 coordination numbers. No formation energy or thermal conductivity was compared.", "properties": {"density": {"bar": "met", "least_change_taken_as_resolved": "12%"}, "Young's modulus": {"bar": "missed, with an error in a change of 21% (23% among films), against a bar of 11% and 64% for predicting no change", "least_change_taken_as_resolved": "26%"}, "refractive index": {"bar": "missed, with an error in a change of 4.1% among films, against a bar of 3.5% and 19% for predicting no change", "least_change_taken_as_resolved": "7%"}, "dielectric constant κ": {"bar": "missed, with an error in a change of 37% (45% among films), against a bar of 15% and 90% for predicting no change", "least_change_taken_as_resolved": "45%"}, "Tauc gap": {"bar": "missed, with an error in a change of 23%, against a bar of 9% and 39% for predicting no change", "least_change_taken_as_resolved": "26%"}, "mean bond length": {"bar": "missed, with an error in a change of 2.7% among films, against a bar of 2% and 22% for predicting no change", "least_change_taken_as_resolved": "4%"}, "mean coordination number": {"bar": "missed, with an error in a change of 13% (15% among films), against a bar of 10% and 69% for predicting no change", "least_change_taken_as_resolved": "17%"}}}, "atoms_in_the_cell": {"Mg": 17, "N": 28, "O": 27, "Si": 26}, "density_g_per_cm3": 2.867, "youngs_modulus_gpa": 147.719, "mean_coordination": 4.279, "mean_bond_length_angstrom": 1.868, "formation_energy_ev_per_atom": -1.961, "static_dielectric_constant": 9.066, "refractive_index": 1.822, "tauc_gap_ev": 4.202, "bulk_modulus_gpa": 93.161, "shear_modulus_gpa": 59.77, "electronic_dielectric_constant": 3.237, "hse06_gap_between_levels_at_gamma_ev": 3.904, "failures": [], "structure_from_the_learned_potential": {"cubic_cell_side_angstrom": 10.466, "positions_angstrom": {"Mg": [[2.834, 7.043, 8.287], [6.8, 3.248, 1.182], [5.054, 8.542, 9.384], [2.638, 6.845, 5.432], [4.746, 7.957, 3.26], [1.072, 4.595, 5.647], [7.32, 8.173, 1.839], [6.675, 0.337, 6.937], [1.272, 2.169, 4.314], [9.451, 4.694, 8.289], [8.661, 3.117, 5.641], [3.819, 1.303, 5.421], [2.112, 4.145, 2.223], [6.9, 5.759, 3.934], [6.727, 6.629, 6.994], [4.903, 3.574, 4.253], [9.225, 1.855, 9.333]], "N": [[2.557, 5.467, 6.936], [2.016, 2.763, 6.267], [3.696, 5.666, 1.784], [8.208, 1.11, 3.773], [8.865, 5.662, 3.741], [0.282, 2.778, 8.416], [6.308, 5.13, 0.407], [1.483, 10.287, 0.179], [0.443, 1.066, 2.645], [0.673, 3.947, 3.762], [7.896, 3.551, 9.378], [7.432, 1.06, 1.411], [5.427, 1.708, 3.546], [7.441, 8.784, 10.411], [1.53, 0.334, 7.627], [5.961, 9.597, 2.647], [7.944, 6.306, 8.76], [10.073, 1.582, 5.803], [7.427, 0.806, 8.985], [1.981, 0.004, 4.813], [4.65, 7.429, 5.099], [8.232, 9.902, 6.159], [1.732, 7.261, 0.354], [4.505, 3.351, 6.225], [4.647, 2.718, 0.934], [7.072, 2.553, 6.889], [3.685, 8.495, 1.344], [1.606, 2.794, 0.571]], "O": [[4.891, 10.272, 6.151], [3.115, 9.015, 9.001], [9.762, 1.365, 0.599], [8.895, 3.275, 2.222], [4.182, 6.776, 9.714], [0.697, 6.521, 5.068], [2.971, 3.604, 8.909], [5.342, 2.598, 8.88], [0.341, 8.759, 6.434], [9.201, 8.578, 8.359], [5.926, 4.402, 2.887], [0.628, 5.087, 9.595], [1.301, 8.898, 2.527], [5.545, 8.2, 7.518], [2.862, 8.536, 6.567], [0.208, 5.297, 1.638], [3.371, 1.142, 9.377], [9.92, 9.646, 4.173], [5.377, 10.264, 0.064], [5.94, 4.955, 8.011], [8.661, 7.249, 6.035], [3.571, 0.486, 2.009], [3.171, 2.816, 3.344], [9.609, 4.811, 6.284], [6.113, 6.829, 2.454], [9.561, 7.197, 0.201], [6.677, 4.919, 5.625]], "Si": [[4.201, 1.973, 2.365], [2.343, 10.412, 9.109], [6.967, 5.051, 9.387], [9.211, 8.689, 6.739], [0.803, 1.845, 7.044], [0.38, 6.236, 0.351], [1.943, 8.864, 1.042], [0.877, 10.094, 3.544], [6.675, 0.7, 3.007], [9.054, 1.568, 2.191], [4.602, 8.652, 6.231], [4.689, 9.871, 1.515], [6.92, 2.382, 8.593], [9.106, 0.345, 5.055], [3.409, 6.867, 0.656], [6.014, 3.898, 6.719], [1.656, 9.692, 6.311], [7.073, 0.014, 10.447], [4.06, 2.507, 9.859], [1.343, 3.507, 9.538], [3.095, 3.89, 7.024], [0.922, 1.285, 0.982], [5.4, 5.455, 1.735], [9.605, 6.143, 5.197], [9.864, 4.534, 2.912], [8.465, 7.73, 9.529]]}}, "structure_relaxed_by_dft": {"cubic_cell_side_angstrom": 10.445, "positions_angstrom": {"Mg": [[2.864, 7.044, 8.262], [6.807, 3.245, 1.181], [5.071, 8.519, 9.376], [2.647, 6.814, 5.415], [4.726, 7.948, 3.259], [1.066, 4.588, 5.652], [7.311, 8.157, 1.858], [6.652, 0.312, 6.947], [1.273, 2.164, 4.311], [9.433, 4.678, 8.268], [8.645, 3.114, 5.605], [3.832, 1.297, 5.37], [2.074, 4.156, 2.231], [6.87, 5.773, 3.927], [6.712, 6.604, 6.971], [4.865, 3.594, 4.24], [9.203, 1.845, 9.304]], "N": [[2.562, 5.459, 6.93], [2.013, 2.76, 6.256], [3.68, 5.633, 1.788], [8.181, 1.136, 3.777], [8.838, 5.689, 3.713], [0.283, 2.774, 8.4], [6.312, 5.113, 0.412], [1.475, 10.263, 0.168], [0.424, 1.064, 2.639], [0.633, 3.934, 3.776], [7.888, 3.537, 9.351], [7.41, 1.064, 1.416], [5.383, 1.703, 3.556], [7.423, 8.758, 10.394], [1.538, 0.325, 7.607], [5.943, 9.584, 2.66], [7.932, 6.291, 8.737], [10.053, 1.575, 5.802], [7.416, 0.795, 8.967], [1.985, 0.0, 4.794], [4.681, 7.387, 5.094], [8.201, 9.875, 6.144], [1.731, 7.25, 0.348], [4.497, 3.343, 6.204], [4.645, 2.716, 0.933], [7.062, 2.535, 6.864], [3.671, 8.475, 1.357], [1.597, 2.789, 0.578]], "O": [[4.882, 10.249, 6.127], [3.132, 8.991, 8.981], [9.732, 1.362, 0.591], [8.862, 3.291, 2.2], [4.192, 6.756, 9.704], [0.705, 6.51, 5.06], [2.966, 3.598, 8.896], [5.334, 2.584, 8.851], [0.344, 8.738, 6.412], [9.204, 8.554, 8.344], [5.922, 4.391, 2.886], [0.625, 5.077, 9.579], [1.274, 8.878, 2.515], [5.549, 8.187, 7.509], [2.872, 8.507, 6.543], [0.227, 5.288, 1.64], [3.367, 1.142, 9.351], [9.885, 9.637, 4.161], [5.368, 10.236, 0.075], [5.929, 4.938, 7.991], [8.639, 7.236, 6.021], [3.548, 0.493, 2.001], [3.135, 2.823, 3.329], [9.58, 4.806, 6.268], [6.074, 6.823, 2.432], [9.542, 7.181, 0.205], [6.682, 4.905, 5.609]], "Si": [[4.177, 1.98, 2.36], [2.345, 10.384, 9.085], [6.956, 5.037, 9.366], [9.193, 8.672, 6.722], [0.808, 1.838, 7.032], [0.385, 6.228, 0.352], [1.937, 8.847, 1.038], [0.868, 10.074, 3.539], [6.648, 0.71, 3.017], [9.027, 1.578, 2.19], [4.605, 8.627, 6.215], [4.673, 9.852, 1.527], [6.911, 2.37, 8.565], [9.073, 0.354, 5.054], [3.403, 6.842, 0.662], [6.008, 3.881, 6.695], [1.663, 9.666, 6.291], [7.064, 0.013, 10.431], [4.059, 2.504, 9.838], [1.337, 3.496, 9.523], [3.096, 3.878, 7.013], [0.912, 1.28, 0.979], [5.389, 5.433, 1.725], [9.586, 6.138, 5.174], [9.823, 4.542, 2.904], [8.451, 7.711, 9.509]]}}, "run_times": ["melt and quench on the learned potential PET-MAD-S 1.6 (with VASP's single points, to correct its pressure), 6 runs (98 to 104 atoms): 3,058 to 5,077 s each on 4 vCPUs (AMD EPYC, Intel Xeon).", "r²SCAN+rVV10 relaxation in VASP, 6 runs (98 to 104 atoms): 166 to 417 s each on 16 vCPUs (AMD EPYC, Intel Xeon).", "r²SCAN response to a field in VASP, 4 runs (98 to 104 atoms): 416 to 719 s each on 16 vCPUs (AMD EPYC, Intel Xeon).", "r²SCAN+rVV10 force constants in VASP, 4 runs (98 to 104 atoms): 332 to 671 s each on 16 vCPUs (AMD EPYC, Intel Xeon).", "r²SCAN+rVV10 elastic constants in VASP, 6 runs (98 to 104 atoms): 527 to 934 s each on 16 vCPUs (AMD EPYC, Intel Xeon).", "HSE06 levels in VASP, 4 runs (98 to 104 atoms): 94 to 136 s each on 16 vCPUs (AMD EPYC, Intel Xeon).", "r²SCAN optical spectrum in VASP, 4 runs (98 to 104 atoms): 289 to 702 s each on 16 vCPUs (AMD EPYC, Intel Xeon)."]}